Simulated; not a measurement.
{"formula": "NaSi", "space_group": "C2/c", "property": "Seebeck coefficient against doping and temperature", "of": {"carriers": "electrons"}, "method": {"name": "Boltzmann equation at a constant relaxation time, on HSE06's bands with spin–orbit coupling, as our own script fitted them to its levels and r²SCAN's", "program": "The DFT code and BoltzTraP2 26.3.1", "known_error": "In our only tests with gaps over 1 eV in r²SCAN, on three oxides and TiCoSb, whose gaps reach 2.2 eV, it fell short of all 14 measured coefficients, typically by a third. Our checks add no k-points between the lines that a note describes, so a value can occasionally be off by several times what they show, above all where many bands cross near an edge, as in a supercell."}, "notes": ["Each mass is that of one parabolic band with as many electrons and the same conductivity or Seebeck coefficient.", "The values without an axis are for grains of all orientations side by side. In so low a symmetry the axes are the conductivity's principal ones, which are found anew at each doping and temperature.", "While one sign of carrier conducts, the coefficient depends on how the relaxation time changes with energy, and not on its length. The second set of values has scattering in proportion to the density of states, which in doped crystals missed measurements by more, nearly always falling short, and sometimes had the wrong sign.", "The highest power factor is sought among the dopings of 10¹⁷ to 10²¹ per cm³ that give the coefficient the carriers' own sign, and leave the Fermi level within 0.5 eV of the gap.", "Doping only moves the Fermi level in the static crystal's bands, which is crude at 10²¹ per cm³. Phonon drag and polarons are left out, and whether the crystal can be so doped or so heated isn't calculated.", "The remaining notes are on the crystal's structure and ground state.", "The gap in r²SCAN is typically 20 to 30% too narrow, by our tests."], "values": {"net_doping_per_cm3": [1e+18, 1e+19, 1e+20, 1e+21], "seebeck_coefficient_microvolt_per_K": {"300 K": [-512, -320, -155, -58], "600 K": [-635, -438, -250, -103], "900 K": [-700, -502, -308, -135]}, "seebeck_coefficient_with_scattering_by_density_of_states_microvolt_per_K": {"300 K": [-394, -209, -79, -12], "600 K": [-529, -333, -156, -38], "900 K": [-604, -406, -217, -69]}, "seebeck_coefficient_by_axis_microvolt_per_K": {"best conducting": {"300 K": [-512, -321, -161, -63], "600 K": [-642, -445, -258, -109], "900 K": [-708, -510, -315, -140]}, "second": {"300 K": [-505, null, -159, -62], "600 K": [-643, -446, -257, -107], "900 K": [-706, -508, -314, -139]}, "third": {"300 K": [-521, null, -142, -37], "600 K": [-612, -415, -226, -79], "900 K": [-674, -476, -282, -116]}}, "conductivity_over_relaxation_time_1e18_per_ohm_m_s": {"300 K": [0.082, 0.81, 7.7, 56], "600 K": [0.069, 0.68, 6.6, 52], "900 K": [0.057, 0.57, 5.6, 46]}, "conductivity_over_relaxation_time_by_axis_1e18_per_ohm_m_s": {"best conducting": {"300 K": [0.11, 1.1, 10, 82], "600 K": [0.094, 0.94, 9.1, 77], "900 K": [0.082, 0.81, 8.0, 69]}, "second": {"300 K": [0.069, 0.68, 6.7, 54], "600 K": [0.061, 0.61, 5.9, 50], "900 K": [0.053, 0.53, 5.2, 44]}, "third": {"300 K": [0.068, 0.68, 6.2, 32], "600 K": [0.051, 0.51, 4.7, 29], "900 K": [0.038, 0.38, 3.6, 25]}}, "undoped_seebeck_coefficient_microvolt_per_K": {"900 K": -326}, "undoped_seebeck_coefficient_with_scattering_by_density_of_states_microvolt_per_K": {"900 K": -499}, "undoped_seebeck_coefficient_by_axis_microvolt_per_K": {"best conducting": {"900 K": 246}, "second": {"900 K": -985}, "third": {"900 K": -755}}, "undoped_conductivity_over_relaxation_time_1e18_per_ohm_m_s": {"900 K": 0.0006}, "undoped_conductivity_over_relaxation_time_by_axis_1e18_per_ohm_m_s": {"best conducting": {"900 K": 0.00091}, "second": {"900 K": 0.00059}, "third": {"900 K": 0.00031}}, "undoped_carriers_of_each_sign_per_cm3": {"900 K": 6800000000000000.0}, "fermi_level_above_the_conduction_band_bottom_eV": {"300 K": [-0.07, -0.01, 0.07, 0.23], "600 K": [-0.23, -0.11, 0.02, 0.21], "900 K": [-0.41, -0.23, -0.05, 0.18]}, "conductivity_mass_in_electron_masses": {"300 K": [0.34, 0.35, 0.37, 0.5], "600 K": [0.41, 0.41, 0.43, 0.54], "900 K": [0.49, 0.49, 0.51, 0.61]}, "seebeck_mass_in_electron_masses": {"300 K": [1.2, 1.2, 1.4, 1.9], "600 K": [1.5, 1.5, 1.6, 1.9], "900 K": [1.6, 1.7, 1.7, 1.8]}, "highest_power_factor_over_relaxation_time_1e10_W_per_m_K2_s": {"300 K": 19, "600 K": 57, "900 K": 87}, "doping_at_that_power_factor_per_cm3": {"300 K": 2e+20, "600 K": 6e+20, "900 K": 7e+20}, "seebeck_coefficient_at_that_power_factor_microvolt_per_K": {"300 K": -118, "600 K": -132, "900 K": -159}, "gap_of_these_bands_eV": 1.67}, "structure": {"cell": {"a": 12.096, "b": 6.43, "c": 11.062, "beta": 118.26}, "sites": [["Na", "8f", 0.1348, 0.0907, 0.4563], ["Na", "8f", 0.1455, 0.3358, 0.1439], ["Si", "8f", 0.0644, 0.1973, 0.6912], ["Si", "8f", 0.0951, 0.4557, 0.8583]], "relaxed_in": "r²SCAN", "starting_structure": "a measured one from the Crystallography Open Database"}, "ground_state": {"method": "r²SCAN", "program": "dft", "energy_above_hull_meV_per_atom": 0, "magnetic_order": "none"}, "notes_on_the_results": {"notes": ["The bands are r²SCAN's, corrected by a fit to HSE06's own levels at 50 k-points. Near the edges the fit misses a point that is left out of it by about 9 meV, on average.", "The bands have a gap of 1.67 eV, against a gap of 1.50 eV in r²SCAN with spin–orbit coupling.", "Within 0.3 eV of their bottom, the conduction bands have minima at the zone-boundary point k = (1, 0, 0) (one valley), at a point near k = (0.01, 0.1, 0) (2 valleys, 0.02 eV higher), at a point near k = (0.57, 0.51, −0.32) (4 valleys, 0.05 eV higher), at the zone-boundary point k = (1, 0, 0) (one valley, 0.09 eV higher) and further off at other points. Here k is in the reciprocal axes of the conventional cell. Valleys with a barrier of under 15 meV between them count as one. Where two bands cross, the interpolation can make the crossing look like a valley.", "The sums count the calculated bands' states within 1.2 eV of the band edges, with BoltzTraP2's limit on the Fermi function's argument (fd._FD_XMAX) set to 60. For the second set, our script finds the mean squared velocity at each energy in bins of 0.005 meV, on up to eight randomly shifted k-meshes.", "BoltzTraP2 interpolated the bands from 1,004 k-points that symmetry leaves distinct, and misses further points near the edges by about 2 meV. The crystal's lattice planes lie up to 9.7 Å apart, so each k-point near a band edge was put on a line of 12 across the zone, at right angles to those planes. As a check, the sums were repeated with lines of half as many, and with a Fourier series that is smoother from one line to the next, each time with other random shifts. That changes the given tables of Seebeck coefficients and conductivities by 2% or less, with a coefficient's size taken as at least 86 μV/K and at most 500. Any that it changes by over 5%, or doesn't give, is null, as is an axis's coefficient wherever its conductivity is. So is any mass or power factor that rests on one, or itself changes by over 10%, or whose best doping isn't settled.", "The undoped values hang on the gap, and the coefficient above all on the assumption that electrons and holes have the same relaxation time. At 900 K they hold only for a perfect crystal, since a real one's defects can outnumber so few carriers. At 300 and 600 K so few carriers cross the gap that they aren't given."]}, "run_times": {"this_property": ["r²SCAN+SOC single point with band energies, 9 runs (16 atoms, 24 k-points): from 5 s (bands at 6 k-points) to 81 s (bands at 131 k-points) on 16 vCPUs, summing to 5.2 min.", "Gaussian-process model of a hybrid's correction to the bands, 4 runs: 2 s each on 4 vCPUs (AMD EPYC), summing to 8 s.", "HSE06+SOC single point with band energies, 3 runs (16 atoms, 12 k-points, light settings): from 2.0 min (bands at 18 k-points) to 3.2 min (bands at 13 k-points) on 16 vCPUs (Intel Xeon), summing to 7.5 min.", "r²SCAN+SOC single point with band energies, 5 runs (16 atoms, 24 k-points): from 41 s to 1.7 min (both of those: bands at 116 k-points) on 16 vCPUs (Intel Xeon), summing to 6.5 min.", "BoltzTraP2, band interpolation and Boltzmann transport, 3 runs (16 atoms, 11 bands): from 12 s to 17 s (both of those: 1,004 irreducible k-points) on 4 vCPUs (AMD EPYC), summing to 44 s.", "BoltzTraP2, band interpolation and search for valleys (16 atoms, 11 bands, 431 irreducible k-points): 5 s on 4 vCPUs (AMD EPYC).", "Together these used 5.2 vCPU-hours."]}}